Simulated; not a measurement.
{"step": "cyclo[C(CH2CH3)CH2CH2CHCH]* → EtCpH* + H*", "abbreviations": {"EtCpH": "1-ethylcyclopentadiene, C7H10"}, "face": "NiSi(010)", "about": "Part of a network of reactions for the thermal atomic layer deposition of NiSi on itself. The slab was cut from the crystal at rev-vdW-DF2's lattice (a = 5.156, b = 3.364, c = 5.600 Å), and is 6.7 Å thick, with its lowest 40% of atoms held and Ni and Si outermost. In rev-vdW-DF2 its surface energy is 16% above that of the lowest face that was tried, (111), at chemical potentials midway between those of the film's equilibria with its two neighbouring solids. In rev-vdW-DF2's tests of this slab with Cl, CO and an adatom, a finer k-mesh than the energies' moved an energy of adsorption by up to 0.01 eV (0.9%), a wider cell (where the site was the same) by 0.05 eV (3.9%), and more held layers by 0.03 eV (2.3%), where the percentages are of those energies' mean size. Large adsorbates in the wide cell also shift the top atoms sideways, by up to 0.5 Å, which those tests don't cover. ", "method": "Plane-wave PAW DFT in our DFT code. rev-vdW-DF2 made the structures and vibrations, from starts that learned potentials proposed, and r²SCAN+rVV10, optB88-vdW and RPBE are single points on those structures. optB88-vdW is close kin to rev-vdW-DF2, so their agreement shows little, and RPBE has no dispersion, so it binds large fragments too weakly. A star marks what is adsorbed. Each fragment is alone in its cell on a clean face, where a film that grows is crowded and rough. Energies are electronic, with no zero-point energy unless they say so. The slab is Ni40Si40, with its lowest 32 atoms held, in a cell of 1.16 nm² by 25 Å, with a dipole correction. Its k-mesh is 2×2 shifted for structures and 3×3 shifted for energies, which are extrapolated from a Gaussian smearing of 0.2 eV. Each energy had a search for lower electronic states. rev-vdW-DF2's also tested for a magnet, and the other methods have spin only where it found one. Wavenumbers are with the slab held still, so by the reduced mass the stretch of a bond to one of its atoms is too low, by up to about half where that atom is much the lighter. Reactants and products are each at their lowest found, and apart, from runs that aren't among those timed here. Atoms count as bonded within 1.22 times the sum of their covalent radii plus 0.1 Å, and hollows of different stacking aren't told apart.", "search": "The learned potential PET-MAD began 18 scans and 40 guesses with the bonds half made, and refined the lowest, which it also tried at 24 other places. Another learned potential climbed from 32 copies of the lowest tops. DFT tried 2 of the lowest paths, and a lower one may exist. Moves between sites and conformers are taken to be faster than the step. One calculator jumped between all these structures, which is the likely cause of any warning on its trajectory's energy.", "known_errors": ["Against 15 barriers of small molecules on Ru, Rh, Ir and NiAl, derived from measurements (three are those of functionals that match molecular beams, one of them RPBE), the mean absolute error was 0.41 eV (46% of the mean size) in rev-vdW-DF2, 0.50 (55%) in r²SCAN+rVV10, 0.35 (39%) in optB88-vdW and 0.16 (18%) in RPBE. On average rev-vdW-DF2 put the 7 from the gas 0.56 eV (77%) too low, the 5 splittings on the surface 0.29 eV (31%) too low and the 3 recombinations 0.28 eV (22%) too high. In rev-vdW-DF2, 29 differences between them of over 0.2 eV (0.87 on average) were 58% off, and 86% had the right sign. So rev-vdW-DF2 missed our pass mark (0.2 eV and 25%, with differences under 50% off and 85% right in sign). RPBE met it. Trends between faces are barely tested. No measured case had a halogen, a precursor or a large ligand, or was on Mo or a silicide.", "A random 162 steps were searched again on PET-MAD alone, about three times as hard and from another seed. In rev-vdW-DF2 its top was over 0.1 eV lower (about 14% of a typical barrier) in 24, and that much higher in 11. Only 10 of the lower ones were converged saddles that lead to the products, and those were at most 0.5 eV lower.", "As a test of the program alone, VASP made r²SCAN+rVV10 single points on the same structures for 1099 steps of smaller fragments without spin. Its barriers differed from our DFT code's by a mean 0.004 eV (0.6% of their mean size), and by at most 0.03."], "outcome": "The top is a saddle that was converged on DFT's forces, with a negative curvature along its mode. DFT relaxations from its two sides gave the structures before and after it. Those could stop at 0.05 eV/Å, so either may be a shelf and no true minimum.", "top_above_the_reactants_eV": {"rev-vdW-DF2": 0.43, "r²SCAN+rVV10": 0.44, "optB88-vdW": 0.57, "RPBE": 0.7, "range": "0.27 eV, 50% of their mean size (0.14 eV without RPBE)"}, "reaction_energy_eV": {"rev-vdW-DF2": -0.5, "r²SCAN+rVV10": -0.58, "optB88-vdW": -0.46, "RPBE": -0.41, "range": "0.17 eV, 35% of their mean size (0.12 eV without RPBE)", "signs": "agree"}, "rates": {"about": "By transition-state theory, at kT/h over the highest in free energy of the top and the two sides, with no tunnelling, diffusion or count of equivalent paths. Where two fragments meet, a constant is per site, and is to be multiplied by both coverages. The adsorbate's atoms vibrate harmonically on a rigid slab, with imaginary modes and those under 50 cm⁻¹ raised to that, which understates the entropy of what is loosely bound.", "°C": [200, 300, 400], "forward": {"rev-vdW-DF2_zero_point_change_to_the_top_eV": -0.14, "rev-vdW-DF2_prefactor_over_the_top_at_300_°C_per_s": "4.8e+12", "log10_rate_constant_per_s": {"rev-vdW-DF2": [9.5, 10.1, 10.6], "r²SCAN+rVV10": [9.5, 10.1, 10.5], "optB88-vdW": [8.1, 8.9, 9.5], "RPBE": [6.7, 7.8, 8.6], "range": [2.8, 2.3, 2.0], "range_without_RPBE": [1.4, 1.2, 1.1]}}, "backward": {"rev-vdW-DF2_zero_point_change_to_the_top_eV": -0.04, "rev-vdW-DF2_prefactor_over_the_top_at_300_°C_per_s": "1.7e+12", "log10_rate_constant_per_s": {"rev-vdW-DF2": [2.8, 4.4, 5.6], "r²SCAN+rVV10": [1.8, 3.6, 4.9], "optB88-vdW": [1.7, 3.6, 4.9], "RPBE": [0.9, 2.9, 4.3], "range": [1.9, 1.5, 1.3], "range_without_RPBE": [1.1, 0.8, 0.7]}}}, "in_rev-vdW-DF2": {"apart": {"cyclo[C(CH2CH3)CH2CH2CHCH]*": "C to 1 Si (×3)", "EtCpH*": "C to 1 Ni (×2); C to 1 Si (×2)", "H*": "H to 1 Si"}, "along_the_path": {"before": {"eV_against_the_top_on_the_structures_mesh": -0.11, "parting_C13–H14_Å": 1.17, "bonded": "C to 1 Si (×2); C to 1 Ni (×2); H to 1 Ni"}, "top": {"eV_against_the_top_on_the_structures_mesh": 0.0, "parting_C13–H14_Å": 1.46, "bonded": "C to 1 Si (×2); C to 1 Ni (×2); H to 1 Ni"}, "after": {"eV_against_the_top_on_the_structures_mesh": -0.35, "parting_C13–H14_Å": 2.34, "bonded": "C to 1 Si (×2); C to 1 Ni (×2); H to 2 Ni"}}, "at_the_top": {"bonds_to_the_slab_Å": {"C8–Si(s)": [1.99], "C9–Si(s)": [1.96], "C11–Ni(s)": [2.07], "C13–Ni(s)": [2.14], "H14–Ni(s)": [1.6]}, "own_bonds_Å": {"C1–C5": 1.52, "C5–C8": 1.52, "C8–C9": 1.57, "C9–C11": 1.52, "C11–C13": 1.44, "C8–C16": 1.54, "C13–C16": 1.52}, "bader_charge_e": -1.26, "bader_charges_e": {"C1": 0.02, "C5": 0.05, "C8": -0.54, "C9": -0.59, "C11": -0.13, "C13": -0.09, "C16": 0.04}, "work_function_eV": {"clean": 5.01, "with_it": 4.1}, "d_band_centre_of_the_bonded_atoms_when_clean_eV": -1.77, "largest_move_of_a_slab_atom_Å": 0.3, "wavenumbers_cm-1": "792i 95 128 160 197 224 264 285 312 322 413 448 485 577 636 689 734 768 822 852 912 925 944 970 992 1034 1054 1069 1071 1101 1120 1155 1178 1213 1242 1272 1295 1319 1359 1391 1421 1427 1442 1609 2717 2834 2884 2890 2901 2973 2978 3013 3043 3066", "structure_Å": "C1 0.00 0.00 3.03; H2 -0.62 0.07 3.94; H3 0.93 -0.52 3.30; H4 -0.54 -0.64 2.31; C5 0.29 1.38 2.45; H6 1.11 1.30 1.69; H7 0.74 2.02 3.24; C8 -0.91 2.10 1.86; C9 -0.71 3.65 1.71; H10 -0.16 4.04 2.60; C11 -2.15 4.15 1.75; H12 -2.35 5.21 1.94; C13 -3.02 3.14 2.29; H14 -3.75 2.36 1.29; H15 -3.90 3.45 2.87; C16 -2.15 2.01 2.79; H17 -1.85 2.24 3.83; H18 -2.63 1.02 2.77; Si(s) -1.58 1.64 0.06; Si(s) 0.32 4.21 0.14; Ni(s) -3.25 3.40 0.18"}}, "run_times": ["a search for a fragment's poses with the learned potential PET-MAD (98 atoms): 1,047 s on 16 vCPUs (Intel Xeon).", "a search for a step's saddles with the learned potential PET-MAD (98 atoms): 973 s on 16 vCPUs (Intel Xeon).", "rev-vdW-DF2 search for a saddle and its ends in our DFT code, with the learned potential PET-MAD choosing the steps (98 atoms): 567 s on 16 vCPUs (Intel Xeon).", "rev-vdW-DF2 relaxation of a slab in our DFT code (80 atoms): 40 s on 16 vCPUs (Intel Xeon).", "rev-vdW-DF2 single point on a slab in our DFT code, with a search for lower electronic states, 3 runs (80 to 98 atoms): 38 to 545 s each on 16 vCPUs (AMD EPYC, Intel Xeon).", "r²SCAN+rVV10 single point on a slab in our DFT code, with a search for lower electronic states, 2 runs (80 to 98 atoms): 294 to 477 s each on 16 vCPUs (Intel Xeon).", "optB88-vdW single point on a slab in our DFT code, with a search for lower electronic states, 2 runs (80 to 98 atoms): 35 to 128 s each on 16 vCPUs (AMD EPYC, Intel Xeon).", "RPBE single point on a slab in our DFT code, with a search for lower electronic states, 2 runs (80 to 98 atoms): 28 to 145 s each on 16 vCPUs (AMD EPYC, Intel Xeon).", "searches for saddles and their ends with a learned potential, and not DFT (98 atoms): 30 s on one shared H100.", "rev-vdW-DF2 force constants of an adsorbate by finite differences in our DFT code, 3 runs (98 atoms): 730 to 1,242 s each on 16 vCPUs (AMD EPYC, Intel Xeon)."]}